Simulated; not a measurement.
{"formula": "In3SeBr7", "space_group": "P3m1", "property": "effective masses", "method": {"name": "r²SCAN+rVV10 without spin–orbit coupling or phonons, as the bare bands' conductivity masses, averaged over each edge's carriers at 300 K", "program": "The DFT code and BoltzTraP2 26.3.1", "known_error": "We have no test on bands as narrow as its holes', whose masses depend strongly on the functional, and whose real carriers often hop as small polarons, while in our tests the electrons' masses of 12 semiconductors were 8% off HSE06's."}, "notes": ["A carrier's mass is the harmonic mean over directions.", "The distance to the next band is the least at one k-point, among the states within 0.1 eV of the edge.", "Spin–orbit coupling on its heavy atoms can change the masses markedly.", "The remaining notes are on the crystal's structure and ground state.", "The gap of a halide in r²SCAN+rVV10 is typically 25 to 35% too narrow, by our tests."], "structure": {"cell": {"a": 7.76, "c": 6.272}, "sites": [["In", "3d", 0.1585, 0.8415, 0], ["Se", "1a", 0, 0, 0.2465], ["Br", "1b", "1/3", "2/3", 0.746], ["Br", "3d", 0.4974, 0.5026, 0.2299], ["Br", "3d", 0.8348, 0.1652, 0.7393]], "relaxed_in": "r²SCAN+rVV10", "starting_structure": "a calculated one, made by putting other elements into a structure from the Materials Project or the Crystallography Open Database and relaxing it with the learned potential PET-OMat"}, "values": {"electron_mass_mₑ": 0.4, "electron_masses_by_direction_mₑ": {"in the ab plane": 0.35, "along c": 0.57}, "electron_density_of_states_mass_mₑ": 0.42, "effective_density_of_conduction_states_at_300_K_per_cm3": 6.7e+18, "conduction_bottom_at": "Γ", "distance_to_the_next_conduction_band_eV": 0.0, "hole_mass_mₑ": 4.7, "hole_masses_by_direction_mₑ": {"in the ab plane": 17, "along c": 1.9}, "hole_density_of_states_mass_mₑ": 11, "effective_density_of_valence_states_at_300_K_per_cm3": 8.7e+20, "valence_top_at": "K", "distance_to_the_next_valence_band_eV": 0.0}, "ground_state": {"method": "r²SCAN+rVV10", "program": "dft", "energy_above_hull_meV_per_atom": 14, "magnetic_order": "none"}, "run_times": {"this_property": ["r²SCAN+rVV10 single point with band energies, 3 runs (11 atoms, 36 k-points): from 8 s (bands at 1 k-point) to 15 s (bands at 27 k-points) on 4 vCPUs (AMD EPYC), summing to 33 s.", "r²SCAN+rVV10 single point with band energies, 4 runs (11 atoms, 36 k-points): from 13 s (bands at 156 k-points) to 26 s (bands at 320 k-points) on 16 vCPUs (AMD EPYC), summing to 75 s.", "BoltzTraP2, band interpolation and Boltzmann transport (11 atoms, 8 bands, 395 irreducible k-points): 18 s on 4 vCPUs (AMD EPYC).", "Together these used 23 vCPU-minutes."]}}